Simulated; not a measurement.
{"formula": "Hg2InCl", "space_group": "Cmcm", "property": "electric field gradients and quadrupole couplings", "method": {"name": "r²SCAN+rVV10", "program": "dft", "known_error": "These runs use's own PAW data, which differ from the ground state's."}, "notes": ["The gradients are for atoms at rest. Vzz is the tensor's principal value of largest size. A coupling is the size of eQVzz/h, for the isotope's tabulated quadrupole moment Q (Stone, IAEA, INDC(NDS)-0833, 2021). A site's number counts its element's sites in the structure's order.", "Spin–orbit coupling is left out, which can move the gradients at and beside Hg and In. In our tests it moved some heavy elements' by next to nothing, and Bi's in Bi₂Se₃ by over half."], "caution": "Some of these results are doubtful; see the notes after them.", "values": {"sites": {"Hg1": {"Vzz_1e21_V_per_m2": 15.2, "asymmetry": 0.1, "Vzz_axis": "along b", "isotope": "201Hg", "quadrupole_coupling_size_MHz": 143, "highest_NQR_line_MHz": 71.4}, "Hg2": {"Vzz_1e21_V_per_m2": 14.0, "asymmetry": 0.37, "Vzz_axis": "along b", "isotope": "201Hg", "quadrupole_coupling_size_MHz": 131, "highest_NQR_line_MHz": 67.0}, "In": {"Vzz_1e21_V_per_m2": -7.36, "asymmetry": 0.06, "isotope": "115In", "quadrupole_coupling_size_MHz": 137, "highest_NQR_line_MHz": 22.9}, "Cl": {"Vzz_1e21_V_per_m2": -0.7, "asymmetry": 0.94, "isotope": "35Cl", "quadrupole_coupling_size_MHz": 1.37, "highest_NQR_line_MHz": 0.782}}}, "structure": {"cell": {"a": 4.189, "b": 23.169, "c": 4.405}, "sites": [["Hg", "4c", 0, 0.0605, 0.25], ["Hg", "4c", 0, 0.4408, 0.25], ["In", "4c", 0, 0.8255, 0.25], ["Cl", "4c", 0, 0.7045, 0.25]], "relaxed_in": "r²SCAN+rVV10", "starting_structure": "a calculated one from the Alexandria database"}, "ground_state": {"method": "r²SCAN+rVV10", "program": "dft", "energy_above_hull_meV_per_atom": 27, "magnetic_order": "none"}, "notes_on_the_results": {"notes": ["At In and Cl, a coarser mesh of k-points may change the gradient by up to a quarter, or by 0.04 × 10²¹ V/m² where it is small.", "We haven't compared a gradient at Hg1 and Hg2 with measurement, so the known error doesn't cover it.", "Where the asymmetry is near 1, Vzz's sign and axis say little."]}, "run_times": {"this_property": ["r²SCAN+rVV10 single point with electric field gradients (8 atoms, 1,920 k-points): 86 s on 4 vCPUs (Intel Xeon).", "r²SCAN+rVV10 single point with electric field gradients on a coarser k-mesh as a check (8 atoms, 880 k-points): 38 s on 4 vCPUs (Intel Xeon).", "Together these used 8.3 vCPU-minutes."]}}